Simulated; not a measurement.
{"formula": "CuAl2O4", "space_group": "I4_1/amd", "property": "phonon spectrum", "method": {"name": "harmonic phonons by finite displacements in r²SCAN", "program": "The DFT code for the forces and phonopy 4.13 for the interpolation, with our own scripts for the force constants and sums", "known_error": "In our tests of r²SCAN on magnetic insulators, mostly with a U, the highest optical frequency at Γ, without any longitudinal shift, was typically 1% from the measured one and at worst 35% (17 crystals), and the entropy, which lacks the spins' part, up to 22% too low (4)."}, "notes": ["The force constants are from frozen waves at 5 distinct wavevectors, on a superlattice that is at least 11 Å across.", "Its magnetic state has less symmetry than its space group, as has any distortion that comes with it, which can split modes, and where it makes two kinds of one named point, the softer is listed.", "The LO–TO splitting is from Born charges and ε∞ found by perturbation theory with PBEsol+U, on the crystal as relaxed in PBEsol+U, with a U of 7 eV on Cu, so the longitudinal modes and the highest frequency are less sure than the rest.", "The optical frequencies at Γ are without the shift of the longitudinal modes.", "The sums over the modes are given whether or not the crystal survives to each temperature, and leave out anharmonicity, thermal expansion and the spins' part.", "An instability between the calculated wavevectors could be missed, as could a weak one to a uniform strain.", "The Debye temperature is that of a Debye spectrum with the same mean frequency, and can lie far from the usual one, which rests on the sound waves.", "The dispersion's lines are in the reciprocal axes of the conventional cell, and run from Γ up to the wave that doubles the primitive cell. A point with * is interpolated, which is least sure for the lowest branches, and can make a real mode imaginary. At ζ = 0 the longitudinal modes have their shift for that direction. The moments make some equivalent directions unlike. Each line is only one of those, and its indices don't say which.", "Wavevectors q are in the reciprocal axes of the conventional cell.", "The remaining notes are on the crystal's structure and ground state.", "r²SCAN can choose the wrong magnetic order, or give one to a crystal that really has none."], "caution": "The crystal's structure or ground state is in some doubt; see the notes after the results.", "structure": {"origin_choice": 2, "cell": {"a": 5.853, "c": 7.624}, "sites": [["Cu", "4a", 0, 0.75, 0.125], ["Al", "8d", 0, 0, 0.5], ["O", "16h", 0, 0.0379, 0.2531]], "relaxed_in": "r²SCAN", "starting_structure": "a calculated one from the Open Quantum Materials Database"}, "values": {"has_imaginary_modes": false, "highest_frequency_cm-1": 776, "optical_frequencies_at_gamma_cm-1": [58, 100, 201, 201, 232, 233, 237, 257, 257, 364, 364, 373, 387, 404, 407, 438, 443, 447, 456, 456, 457, 472, 473, 496, 496, 518, 518, 560, 575, 577, 591, 615, 623, 623, 636, 671, 679, 755, 763], "highest_longitudinal_frequency_at_gamma_cm-1": 776, "frequencies_at_zone_boundary_cm-1": {"q = (1/2, 1/2, 0)": [52, 52, 171, 171, 198, 198, 199, 199, 311, 311, 330, 330, 347, 347, 373, 373, 412, 412, 426, 426, 440, 440, 492, 492, 502, 502, 528, 528, 564, 564, 568, 568, 579, 579, 621, 621, 643, 643, 679, 679, 752, 752], "q = (1/2, 0, 1/2)": [56, 92, 131, 152, 162, 198, 200, 211, 242, 306, 323, 335, 345, 345, 380, 391, 408, 412, 433, 447, 459, 473, 473, 476, 484, 485, 506, 509, 517, 544, 546, 555, 590, 593, 611, 622, 627, 630, 702, 747, 754, 773], "q = (0, 0, 1)": [100, 101, 165, 165, 184, 184, 194, 197, 324, 324, 325, 325, 332, 332, 381, 381, 404, 404, 441, 443, 446, 446, 469, 469, 501, 501, 525, 525, 526, 528, 541, 541, 570, 571, 617, 617, 651, 652, 696, 697, 746, 747]}, "dispersion_cm-1": {"(ζ, 0, 0)": {"ζ = 0": [0, 0, 0, 58, 100, 201, 201, 232, 237, 242, 257, 257, 364, 364, 373, 387, 404, 407, 438, 443, 447, 456, 456, 457, 472, 489, 496, 510, 518, 560, 565, 575, 591, 615, 623, 623, 636, 671, 679, 755, 763, 770], "ζ = 1/2*": [76, 81, 124, 177, 178, 193, 198, 219, 260, 270, 273, 316, 336, 380, 390, 397, 420, 435, 436, 436, 450, 452, 462, 472, 493, 495, 497, 512, 532, 548, 567, 569, 569, 589, 593, 611, 624, 677, 687, 748, 748, 760], "ζ = 1": [100, 101, 165, 165, 184, 184, 194, 197, 324, 324, 325, 325, 332, 332, 381, 381, 404, 404, 441, 443, 446, 446, 469, 469, 501, 501, 525, 525, 526, 528, 541, 541, 570, 571, 617, 617, 651, 652, 696, 697, 746, 747]}, "(ζ, ζ, 0)": {"ζ = 0": [0, 0, 0, 58, 100, 201, 201, 232, 237, 242, 257, 257, 364, 364, 373, 387, 404, 407, 438, 443, 447, 456, 456, 457, 472, 489, 496, 510, 518, 560, 565, 576, 591, 615, 623, 623, 636, 671, 679, 755, 763, 770], "ζ = 1/4*": [55, 56, 115, 132, 163, 192, 195, 228, 254, 261, 275, 281, 345, 377, 395, 397, 401, 422, 427, 440, 451, 451, 457, 486, 504, 505, 519, 525, 532, 553, 561, 561, 581, 582, 606, 617, 626, 678, 682, 742, 750, 762], "ζ = 1/2": [52, 52, 171, 171, 198, 198, 199, 199, 311, 311, 330, 330, 347, 347, 373, 373, 412, 412, 426, 426, 440, 440, 492, 492, 502, 502, 528, 528, 564, 564, 568, 568, 579, 579, 621, 621, 643, 643, 679, 679, 752, 752]}, "(0, 0, ζ)": {"ζ = 0": [0, 0, 0, 100, 152, 201, 201, 232, 233, 237, 257, 257, 364, 364, 373, 387, 404, 407, 438, 443, 447, 456, 457, 472, 473, 496, 496, 496, 518, 518, 575, 577, 591, 615, 623, 623, 625, 671, 679, 755, 763, 776], "ζ = 1/2*": [81, 96, 97, 119, 183, 183, 202, 228, 229, 272, 278, 278, 360, 378, 396, 396, 402, 406, 434, 435, 465, 471, 471, 476, 487, 487, 497, 500, 519, 520, 561, 561, 574, 600, 608, 631, 631, 641, 713, 747, 747, 756], "ζ = 1": [100, 101, 165, 165, 184, 184, 194, 197, 324, 324, 325, 325, 332, 332, 381, 381, 404, 404, 441, 443, 446, 446, 469, 469, 501, 501, 525, 525, 526, 528, 541, 541, 570, 571, 617, 617, 651, 652, 696, 697, 746, 747]}}, "density_of_states": {"bin_width_cm-1": 40, "percent_of_modes": [0, 4, 2, 2, 7, 4, 4, 4, 5, 5, 10, 9, 10, 8, 7, 7, 2, 3, 6, 1]}, "mean_frequency_cm-1": 434, "mean_frequency_by_element_cm-1": {"Cu": 171, "Al": 422, "O": 507}, "debye_temperature_of_the_mean_frequency_K": 834, "widest_gap_cm-1": 0, "zero_point_energy_meV_per_atom": 80.8, "vibrational_free_energy_meV_per_atom": {"50 K": 81, "100 K": 80, "200 K": 74, "298 K": 63, "600 K": -6, "1000 K": -150}, "vibrational_entropy_J_per_K_mol_atoms": {"50 K": 0.8, "100 K": 2.7, "200 K": 8.4, "298 K": 14.3, "600 K": 28.5, "1000 K": 40.4}, "isochoric_heat_capacity_J_per_K_mol_atoms": {"50 K": 1.5, "100 K": 4.7, "200 K": 12.3, "298 K": 17.2, "600 K": 22.5, "1000 K": 24.0}, "isochoric_specific_heat_at_298_K_J_per_g_K": 0.664, "mean_on_site_force_constant_N_per_m": {"Cu": 150, "Al": 319, "O": 262}, "rms_displacement_along_one_axis_at_298_K_Å": {"Cu": 0.099, "Al": 0.062, "O": 0.064}, "rms_displacement_along_one_axis_at_0_K_Å": {"Cu": 0.046, "Al": 0.043, "O": 0.049}, "rms_displacement_by_axis_at_298_K_Å": {"Cu": {"c": 0.146, "perpendicular to c": 0.064}, "Al": {"c": 0.06, "perpendicular to c": 0.063}, "O": {"c": 0.065, "perpendicular to c": 0.064}}}, "measured": ["Measured on CuAl2O4 (Fd-3m): heat capacity 127.09 J/(mol K) (298 K).", "Measured on CuAl2O4 (Fd-3m): heat capacity 127.09 J/(mol K), or 18.156 J/(K·mol of atoms) (298 K).", "Measured on CuAl2O4 (Fd-3m): standard entropy 111.3 J/(mol K) (298 K)."], "ground_state": {"method": "r²SCAN", "program": "dft", "energy_above_hull_meV_per_atom": 65, "magnetic_order": "antiferromagnetic"}, "notes_on_the_results": {"notes": ["The zone's boundary is listed only where a wave doubles the cell. The softest mode there has 87% of its kinetic energy on Cu, and moves the atoms mostly along c. Cu moves furthest.", "The spectrum has no gap wider than 6 cm⁻¹.", "The forces are those of its calculated antiferromagnetic order at 0 K.", "The remaining notes are on the crystal's structure and ground state.", "Without a U, the gap in r²SCAN of a compound with moments on an open d shell can be several times too narrow."]}, "run_times": {"this_property": ["r²SCAN single point, 65 runs (spin-polarised): from 26 s (28 atoms, 256 k-points) to 2.7 min (56 atoms, 128 k-points) on 16 vCPUs, summing to 1.7 h.", "PBEsol+U single point, 2 runs (28 atoms, 36 k-points, spin-polarised): 12 to 14 s each on 4 vCPUs (AMD EPYC).", "PBEsol+U single point (28 atoms, 150 k-points, spin-polarised): 12 s on 16 vCPUs (AMD EPYC).", "PBEsol+U search for the lowest filling of the orbitals (28 atoms, 18 k-points, spin-polarised, light settings): 69 s on 4 vCPUs (AMD EPYC).", "PBEsol+U relaxation (28 atoms, 36 k-points, spin-polarised, 5 steps): 10 s on 16 vCPUs (AMD EPYC).", "PBEsol+U single point with band energies, 4 runs (28 atoms, 150 k-points, spin-polarised): from 13 s (bands at 6 k-points) to 23 s (bands at 71 k-points) on 16 vCPUs (AMD EPYC), summing to 68 s.", "PBEsol+U DFPT permittivity and Born charges with their ground state (28 atoms, 64 k-points, 64-point k-mesh for the field's response in a reduced basis, spin-polarised): 5.4 min on 16 vCPUs (AMD EPYC).", "phonopy, phonon spectrum and thermal properties from given force constants (14 atoms): 29 s on 4 vCPUs (Intel Xeon).", "phonopy, phonon density of states from given force constants (14 atoms): 13 s on 4 vCPUs (Intel Xeon).", "phonopy, phonon dispersion from given force constants (14 atoms): 1 s on 4 vCPUs (Intel Xeon).", "Together these used 29 vCPU-hours."]}}